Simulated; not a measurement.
{"property": "formation energy and charge levels of a defect in a 2D semiconductor or insulator", "host": "monolayer GaTe (GaSe type)", "formula": "GaTe", "defect": "the atoms of NH on a site of Te", "symbol": "NH_Te", "series": ["Groups on a site of Te, in monolayer GaTe, with what is put in changing", "Monolayers with NH on the site of an anion, with the host changing"], "method": "Plane-wave PAW DFT in our DFT code, on a free-standing monolayer that repeats only in its plane, with no symmetry and no vibrations. r²SCAN+rVV10 made 79 rough relaxations in a cell of 36 sites at one k-point, from different sites, remade bonds, random moves and net spins, and from the lowest neutral shapes among 120 relaxations in a learned potential. The search had no starts from the learned potential PET-MAD. In 3,051 other cases its starts gave a neutral form over 0.1 eV (4% of a typical gap) below the other first starts' in 1.0%, and such a form of another defect in 2.4%. That test covered only neutral states. r²SCAN+rVV10 relaxed the lowest few at each charge in the main cell of 144 sites at Γ, and HSE06, which has no dispersion here, relaxed the lowest few of those, and each charge's shape at the next. r²SCAN+rVV10 also tried HSE06's lowest. rev-vdW-DF2 relaxed only r²SCAN+rVV10's lowest, or failing that HSE06's. Each of these three functionals has its own lattice, which is held. Forces were brought under 0.025 eV/Å. The charges from −2 to +2 were tried. The screened hybrid is a single point on HSE06's structure. It is r²SCAN with a share of exact exchange that follows the sheet's calculated screening, from 11% at short range to 100% at long range. Spin–orbit coupling is only in the values that name it, which are single points with any moment along the normal. Each listed charge's lowest state in the main cell was tested by our DFT code's search for lower electronic states. A charged cell is corrected to a lone defect by our own form of the dielectric-slab correction (after Komsa and others, Phys. Rev. X 4, 031044), with r²SCAN+rVV10's static polarisabilities and the far atoms' potentials.", "lab_check_and_known_error": "This kind missed its lab check for levels, sites and ionisation energies, and passed it for the type of doping. The levels were measured by tunnelling in Mo and W dichalcogenides on substrates, while these sheets are free, and are themselves uncertain by 0.1 to 0.35 eV. With spin–orbit shifts added, HSE06's one-electron levels missed 21 measured depths by 0.30 eV on average (14% of the gap, against a mark of 10%), mostly by being shallower, and ordered 87% of clearly different pairs rightly. Its charge transition levels missed 12 by 0.29 eV (15%), the screened hybrid's by 0.27 (14%), and both ordered only 55% rightly. HSE06 had the measured type of doping in 24 of 26 cases, and the site, shape or spin in 10 of 14, some of them measured on thicker crystals, and two hosts' ionisation energies missed by 3% on average. Before doubtful measurements were set aside those were 25 of 29, 10 of 15 and, for three hosts, 6%. No formation energy was checked against a measurement. In r²SCAN+rVV10, and mostly in Mo and W dichalcogenides, a cell about twice as large moved formation energies and levels by 0.02 eV on average (under 1% of the mean energy or gap), though a shallow carrier's can move by 0.2. In that functional VASP repeated 49 formation energies to 0.02 eV on average (0.7% of their mean size), and 99 levels to under 0.01 eV (0.3% of the gap). In 59 cases from across this kind, a search with three times the starts found an HSE06 state that was over 0.1 eV lower (4% of a typical gap) at 10 of 195 charges, by up to 0.85 eV, though at none in a Mo or W dichalcogenide.", "definitions": "A defect counts as named while its guests stay near their sites and no other atom leaves its own by most of a bond. Other defects of the same atoms, such as swaps, weren't searched in full. Charge transition levels are thermodynamic, between the lowest shapes and spins found at each charge, and include the weakly screened energy of charging a sheet in vacuum. Of the band gaps, only the screened hybrid's and G₀W₀'s have that energy too, so a level just beyond another method's edge (a negative depth) can be inside a free sheet's gap. The screened hybrid's depths can be a few tenths of an eV too large, as its gap is mostly wider than G₀W₀'s and lacks spin–orbit coupling. A substrate or a dielectric would narrow the gap, and make donors and acceptors shallower. A carrier spreads over the cell if its mean weight on the outer half of the atoms is over 60% of that on all. A charge that is only such a carrier isn't counted, and a method that doesn't hold a charge has no value for its levels. A defect that is positive at mid-gap acts as a donor, and one that is negative as an acceptor, while a neutral one may still be a deep trap. There two charges are given where a level lies within 0.1 eV, and a neutral defect's spread carrier counts as given up. The screening length is 2π times the in-plane polarisability. One-electron levels are Kohn–Sham eigenvalues above that method's valence band, aligned by the far atoms with no charge correction. They're among the ten bands on either side of the last filled one, less those that spread over the cell. Without spin or spin–orbit coupling each holds two electrons. HSE06's solid reservoirs have r²SCAN+rVV10's cells, which are scaled to its own minimum unless they hold layers, chains or molecules. In a limit that is rich in one of the host's elements, the monolayer sets the other's, and no further compound is considered. A method in which the monolayer is unstable against its elements has no such limits. Heights count from the bent sheet, and nearest atoms are in Å from the defect's middle, with z along the normal. Moments are Hirshfeld's. A small v is a vacancy.", "notes": ["At the charge +2, HSE06 didn't hold a further hole at the defect.", "At the charge +1, HSE06 didn't hold a further hole at the defect.", "At the charge -1, HSE06 didn't hold a further electron at the defect.", "At the charge -2, HSE06 didn't hold a further electron at the defect."], "host_values": {"lattice_constants_Å": {"HSE06": [4.091], "r²SCAN+rVV10": [4.064], "rev-vdW-DF2": [4.107]}, "bonds_in_HSE06_Å": {"Ga–Ga": [2.45], "Ga–Te": [2.67]}, "band_gap_eV": {"HSE06": 2.17, "screened hybrid": 2.83, "r²SCAN+rVV10": 1.85, "rev-vdW-DF2": 1.45, "r²SCAN+rVV10 with spin–orbit coupling": 1.71, "G₀W₀ from r²SCAN, on HSE06's structure": 2.87}, "valence_band_from_the_vacuum_eV": {"HSE06": -5.73, "screened hybrid": -6.09, "r²SCAN+rVV10": -5.54, "rev-vdW-DF2": -5.5, "r²SCAN+rVV10 with spin–orbit coupling": -5.41}, "static_screening_length_in_r²SCAN+rVV10_Å": 44.5, "carriers_trapped_by_the_perfect_sheet": {"about": "In the same cells and methods, the sheet with no defect was searched for a pair of holes or of electrons that traps itself, from joined atoms and broken bonds, and in HSE06 for a single carrier, from a few distortions. A positive depth means that they are lower trapped than in the band, and a negative one that the state is metastable. No barrier to trapping was calculated, and none of this was checked against a measurement.", "states": [{"carriers": "a hole", "structure_in_HSE06": "No bond is made or broken. The largest moment is 0.07 μB, on Te.", "transition": "(+1/0)", "above_the_valence_band_eV": {"HSE06": -0.29, "screened hybrid": 0.07}}]}, "formation_energy_eV_per_formula_unit": {"HSE06": -0.93, "r²SCAN+rVV10": -0.72, "rev-vdW-DF2": -0.58}}, "formation_energy_when_neutral_eV": {"from N₂ gas, H₂ gas and solid Te (P3_121)": {"HSE06": 0.47, "r²SCAN+rVV10": 0.12, "rev-vdW-DF2": 0.17}, "on the two limits": "They are lower bounds, since a guest's own compounds with the host's elements may form first, which can raise them by several eV.", "Ga-rich, with N from N₂ gas and H from H₂ gas": {"HSE06": -0.46, "r²SCAN+rVV10": -0.6, "rev-vdW-DF2": -0.41}, "Te-rich, with N from N₂ gas and H from H₂ gas": {"HSE06": 0.47, "r²SCAN+rVV10": 0.12, "rev-vdW-DF2": 0.17}}, "charge_with_the_Fermi_level_at_mid_gap": {"HSE06": "0", "screened hybrid": "0", "r²SCAN+rVV10": "0", "rev-vdW-DF2": "0"}, "charges_stable_within_the_gap": {"HSE06": [0], "screened hybrid": [0]}, "charge_transition_levels": [], "agreement_of_the_methods": "HSE06, r²SCAN+rVV10 and rev-vdW-DF2 agree on the sign of the formation energy from the elements, and span 0.35 eV, or 74% of the largest. HSE06, screened hybrid, r²SCAN+rVV10 and rev-vdW-DF2 agree on its charge at mid-gap.", "states": [{"charge": 0, "method": "HSE06", "net_spin_μB": 0, "structure": "One N lies 0.69 Å inwards from a site of Te, with 1 H at 1.02 Å and 3 Ga at 2.04 Å. One H lies 0.33 Å outwards from a site of Te, with 1 N at 1.02 Å. Around a taken site of Te, Ga–Ga has closed from 4.09 to 3.37 Å (×3).", "Bader_charges_e": ["N -1.44", "H +0.37"], "one_electron_levels_in_the_gap_eV": {"HSE06": [], "r²SCAN+rVV10 with spin–orbit coupling": []}, "nearest_atoms": ["N 0.00 0.00 1.65", "H 0.00 0.00 2.67", "Ga -1.69 0.97 1.05", "Ga 1.69 0.97 1.05", "Ga 0.00 -1.95 1.05", "Ga -1.94 1.12 -1.40", "Ga 0.00 -2.24 -1.40", "Ga 1.94 1.12 -1.40", "Te 1.95 3.37 2.34", "Te -3.89 0.00 2.34", "Te -1.94 -3.37 2.34", "Te -1.95 3.37 2.34", "Te 1.94 -3.37 2.34", "Te 3.89 0.00 2.34"]}], "lowest_neutral_shapes_of_the_search": [{"method": "r²SCAN+rVV10, roughly, in the small cell", "above_the_lowest_eV": 0.0, "net_spin_μB": 0, "structure": "One N lies 0.64 Å inwards from a site of Te, with 1 H at 1.02 Å and 3 Ga at 2.05 Å. One H lies 0.38 Å outwards from a site of Te, with 1 N at 1.02 Å. Around a taken site of Te, Ga–Ga has closed from 4.06 to 3.38 Å (×2) and Ga–Ga has closed from 4.06 to 3.41 Å."}, {"method": "r²SCAN+rVV10, roughly, in the small cell", "above_the_lowest_eV": 0.76, "net_spin_μB": 0, "structure": "One N lies 1.09 Å inwards from a site of Te, with 1 H at 1.03 Å and 3 Ga at 2.08 (×2) and 2.09 Å. One H lies 2.12 Å inwards from a site of Te, with 1 N at 1.03 Å."}, {"method": "r²SCAN+rVV10, roughly, in the small cell", "above_the_lowest_eV": 2.39, "net_spin_μB": 0, "structure": "One N lies 0.69 Å inwards and 0.16 Å sideways from a site of Te, with 3 Ga at 1.87 and 1.94 (×2) Å. One H lies 1.15 Å from the sheet's middle plane, leaning from its nearest atom, with 1 Te at 1.73 Å. Around a taken site of Te, Ga–Ga has closed from 4.06 to 3.02 Å, Ga–Ga has closed from 4.06 to 3.18 Å and Ga–Ga has closed from 4.06 to 3.24 Å. Of the host's atoms, these have drawn apart: Ga–Te from 2.66 to 3.45 Å."}], "run_times": ["r²SCAN+rVV10 single point in our DFT code (36 atoms): 15 s on 4 vCPUs (AMD EPYC).", "r²SCAN+rVV10 rough relaxations of the search, up to eight in turn, in our DFT code, 15 runs (37 atoms): 139 to 915 s each on 4 vCPUs (AMD EPYC 9755).", "relaxations with a learned potential, and not DFT (37 atoms): 12 s on one shared H100.", "r²SCAN+rVV10 single point in our DFT code, 3 runs (144 to 145 atoms): 92 to 280 s each on 16 vCPUs (AMD EPYC, AMD EPYC 9755).", "r²SCAN+rVV10 relaxation in our DFT code, 4 runs (145 atoms): 338 to 533 s each on 16 vCPUs (AMD EPYC 9755).", "r²SCAN+rVV10 relaxation in our DFT code, in which at least one calculation stopped for want of memory, 2 runs (145 atoms): 256 to 290 s each on 16 vCPUs (AMD EPYC 9755).", "r²SCAN+rVV10 relaxation in our DFT code, 2 runs (145 atoms): 22 to 29 s each on one H100.", "HSE06 single point in our DFT code (144 atoms): 22 s on one H200.", "HSE06 relaxation in our DFT code, 5 runs (145 atoms): 20 to 39 s each on one H100.", "HSE06 search for a lower electronic state in our DFT code (145 atoms): 94 s on one H100.", "r²SCAN+rVV10 search for a lower electronic state in our DFT code, in which at least one calculation stopped for want of memory (145 atoms): 520 s on 16 vCPUs (AMD EPYC 9755).", "r²SCAN+rVV10 search for a lower electronic state in our DFT code (145 atoms): 24 s on one H100.", "screened hybrid single point in our DFT code (144 atoms): 80 s on one H200.", "screened hybrid single point with a search for a lower electronic state in our DFT code (145 atoms): 107 s on one H100.", "rev-vdW-DF2 single point in our DFT code (144 atoms): 76 s on 16 vCPUs (AMD EPYC).", "rev-vdW-DF2 relaxation with a search for a lower electronic state in our DFT code (145 atoms): 406 s on 16 vCPUs (AMD EPYC 9755).", "r²SCAN+rVV10 spin–orbit single point in our DFT code (144 atoms): 25 s on one H200.", "r²SCAN+rVV10 spin–orbit single point with a search for a lower electronic state in our DFT code (145 atoms): 26 s on one H100."]}